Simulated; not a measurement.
{"formula": "YTe3", "space_group": "Cmcm", "property": "relaxed structure and ground state", "method": {"name": "r²SCANh", "program": "dft", "in_general": "The crystal is relaxed with density functional theory in a plane-wave PAW code, using r²SCANh, a hybrid of r²SCAN with a tenth of exact exchange, with spin. DFT starts from a learned potential's guess (PET-MAD or PET-OMat) where that lies near the starting structure, and from the starting structure too where the guess goes far. A few collinear magnetic orders are tried wherever a moment survives, and the relaxation keeps the starting symmetry unless such an order lowers it. All this is at 0 K, for perfectly ordered crystals, without zero-point energy, spin–orbit coupling, a Hubbard U or long-range dispersion forces. Here r²SCAN relaxes each crystal first and searches its magnetic orders. r²SCANh then relaxes it again on a coarser k-mesh, and its energy is corrected to the usual mesh by the change that r²SCAN shows between the two. That leaves an error of about 2 meV per atom in an insulator, and up to 20 in a metal. Where both functionals give a crystal no moments and a gap of over 0.15 eV, and r²SCAN shows that the coarser mesh displaces its structure, that is corrected in the same way."}, "notes": ["r²SCANh began from r²SCAN's result, and ran on a coarser k-mesh. Its energy is corrected to the usual mesh by the change that r²SCAN shows between the two, which in a metal leaves it uncertain by 5 to 20 meV per atom."], "values": {"volume_Å3_per_atom": 30.61, "density_g_per_cm3": 6.4, "formation_energy_eV_per_atom": -1.084, "band_gap_eV": 0.0, "magnetic_order": "none"}, "structure": {"cell": {"a": 4.312, "b": 26.203, "c": 4.335}, "sites": [["Y", "4c", 0, 0.1714, 0.25], ["Te", "4c", 0, 0.2934, 0.25], ["Te", "4c", 0, 0.5751, 0.25], ["Te", "4c", 0, 0.9247, 0.25]], "relaxed_in": "r²SCANh", "starting_structure": "a calculated one from the Materials Project", "before_relaxation": {"space_group": "Cmcm", "cell": {"a": 4.337, "b": 26.363, "c": 4.338}, "sites": [["Y", "4c", 0, 0.1716, 0.25], ["Te", "4c", 0, 0.2932, 0.25], ["Te", "4c", 0, 0.5756, 0.25], ["Te", "4c", 0, 0.9244, 0.25]]}}, "notes_on_the_results": {"notes": ["Relaxed YTe₃: space group Cmcm, 8 atoms in the primitive cell, 30.61 Å³ per atom, 6.40 g/cm³", "Neighbours: Y has 9 Te (4 at 3.19, 1 at 3.20 and 4 at 3.32 Å). Te1 has 5 Y (4 at 3.19 and 1 at 3.20 Å). Te2 has 4 Te at 3.06 Å and 2 Y at 3.32 Å. Te3 has 4 Te at 3.06 Å and 2 Y at 3.32 Å.", "The strongest bonds, judged by their lengths, form layers, and the shortest contact between those is Te–Te at 4.49 Å.", "Formation energy: −1.084 eV per atom, from hcp Y (space group P6_3/mmc, ferromagnetic in the lowest state that our search found in r²SCANh, unlike the real metal; the moments lower it by about 75 meV per atom) and trigonal Te (space group P3_121).", "Magnetism: no moments. No lower state with moments came from a search in r²SCAN.", "r²SCAN had relaxed the crystal to 30.92 Å³ per atom.", "Band gap (r²SCANh): none, so it is a metal."]}, "run_times": {"this_calculation": ["r²SCAN single point, 6 runs (8 atoms): from 5 s (72 k-points) to 14 s (480 k-points) on 4 vCPUs (AMD EPYC), summing to 51 s.", "r²SCAN relaxation, 2 runs (8 atoms): 14 s (144 k-points, 7 steps) and 16 s (480 k-points, 6 steps) on 16 vCPUs (AMD EPYC).", "r²SCANh relaxation (8 atoms, 72 k-points, 4 steps): 4.7 min on 16 vCPUs (AMD EPYC).", "Together these used 87 vCPU-minutes."]}}